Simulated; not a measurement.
{"formula": "ErGa6", "space_group": "P4/nbm", "property": "orbital make-up of the electronic states", "method": {"name": "r²SCAN, with Löwdin's projections of the states", "program": "our DFT code", "known_error": "In our tests on 61 crystals, our DFT code and VASP agreed within 0.05 eV on a centre and 1 point on a share nine times in ten, but another choice of orbitals often changes a share by 10 to 60% of itself, and typically moves a centre by 0.1 eV, or by 0.3 for an early metal's d and 0.7 for a metal's p."}, "notes": ["Our DFT code projects the states on free atoms' orbitals, made orthogonal by Löwdin's method, and our own script averages over energy, so counts and shares are approximate.", "A shell's centre is the mean energy of the middle 80% of its filled states, over all its element's atoms, and its marks are the means around their 10% and 90% points. Its count includes its share of the bonds, so a formally empty shell has one too.", "Energies are from the Fermi level, and states are counted down to −17 eV. A shell may have gaps between its marks, so its centre is a mean and needn't be a level. Weight in a distant band can pull a mark far out, and the centre too.", "Densities of states are of both spins, and are converged to about 5%, except beside narrow peaks and in dips. Those at the Fermi level are averaged over about 0.1 eV, so beside a steep edge they take in its tail.", "The rest of the states lies in shells that aren't named, such as most elements' outer s, or in no orbital, as between the atoms. Most metals' empty p shells aren't projected on, so their neighbours' counts and shares take in part of that weight.", "The d shell of Er is wide enough to take in part of the neighbours' states, so its weight in the filled states and at the Fermi level can be too high.", "The remaining notes are on the crystal's structure and ground state.", "Er is calculated as trivalent, with its 4f electrons held in the core, so their moment and levels are left out. Its PAW file is pslibrary's, regenerated with an added f projector that was set by agreement with VASP."], "structure": {"origin_choice": 2, "cell": {"a": 5.9, "c": 7.463}, "sites": [["Er", "2c", 0.75, 0.25, 0], ["Ga", "4g", 0.25, 0.25, 0.1619], ["Ga", "8m", 0.071, 0.929, 0.3517]], "relaxed_in": "r²SCAN", "starting_structure": "a calculated one from the Materials Project"}, "values": {"filled_shells": {"Er 5d": {"electrons_per_atom": 2.2, "centre_eV": -2.67, "lower_mark_eV": -7.5, "upper_mark_eV": -0.5}, "Ga 4s": {"electrons_per_atom": 1.0, "centre_eV": -6.51, "lower_mark_eV": -10.4, "upper_mark_eV": -2.0}, "Ga 4p": {"electrons_per_atom": 2.0, "centre_eV": -3.94, "lower_mark_eV": -9.0, "upper_mark_eV": -1.0}}, "states_at_the_fermi_level_per_eV_per_atom": 0.16, "mean_states_per_eV_per_atom_in_ranges_from_the_fermi_level": {"−1.5 to 0 eV": 0.34, "−0.3 to 0 eV": 0.17, "0 to 0.3 eV": 0.14, "0 to 1.5 eV": 0.31}, "shares_at_the_fermi_level_percent": {"Ga 4p": 59, "Er 5d": 22, "Ga 4s": 16, "the rest": 3}, "states_at_the_fermi_level_per_eV_per_atom_of_its_element": {"Er 5d": 0.24, "Ga 4s": 0.029, "Ga 4p": 0.11}}, "ground_state": {"method": "r²SCAN", "program": "our DFT code", "energy_above_hull_meV_per_atom": 0, "magnetic_order_without_4f_moments": "none"}, "notes_on_the_results": {"notes": ["Within 1.5 eV of the Fermi level the density of states, per eV and atom and averaged over about 0.1 eV, is highest (0.56) at the upper end of that range. Within 1.5 eV of the Fermi level it is lowest (0.14) at +0.20 eV."]}, "run_times": {"this_property": ["Our DFT code, r²SCAN single point with density of states (14 atoms, 180 k-points, 1,089-point k-mesh for the density of states): 35 s on 16 vCPUs (AMD EPYC)."]}}